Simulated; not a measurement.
{"formula": "KSrAsO4", "space_group": "P2_12_12_1", "property": "spin–orbit splittings at the band edges", "method": {"name": "r²SCAN with spin–orbit coupling", "program": "dft", "known_error": "In our tests on 11 semiconductors with no atom heavier than tellurium, r²SCAN's split-off energies were typically 5% under the measured ones (in Carrier and Wei, arXiv:cond-mat/0403409), while its gaps are usually too narrow, and its spin splittings have had only one test against measurement (Sakano et al., arXiv:1205.3005)."}, "notes": ["The bands, and so the gap, were made self-consistent with spin–orbit coupling, with no atom moved.", "Coordinates of k are in the reciprocal axes of the conventional cell.", "The remaining notes are on the crystal's structure and ground state.", "The gap in r²SCAN is typically 20 to 30% too narrow, by our tests."], "structure": {"cell": {"a": 5.811, "b": 7.455, "c": 9.893}, "sites": [["K", "4a", 0.0135, 0.0892, 0.4211], ["Sr", "4a", 0.0192, 0.2493, 0.7989], ["As", "4a", 0.0162, 0.5261, 0.4166], ["O", "4a", 0.005, 0.4293, 0.5718], ["O", "4a", 0.0714, 0.7463, 0.4379], ["O", "4a", 0.233, 0.9863, 0.1669], ["O", "4a", 0.2411, 0.4437, 0.3272]], "relaxed_in": "r²SCAN", "starting_structure": "a guess, made by putting other elements into another crystal's structure, and relaxing or resizing it with learned potentials"}, "values": {"r²SCAN_gap_without_the_coupling_eV": 4.87, "r²SCAN_gap_with_the_coupling_eV": 4.87, "valence_top_at": "near k = (0, 0.17, 0)", "conduction_bottom_at": "Γ", "valence_spin_splitting_meV": 2, "conduction_spin_splitting_meV": 0, "conduction_spin_splitting_coefficient_α_eV_Å": "under 0.05"}, "ground_state": {"method": "r²SCAN", "program": "dft", "energy_above_hull_meV_per_atom": 0, "magnetic_order": "none"}, "notes_on_the_results": {"notes": ["Without the coupling, neither edge is a threefold level that lies clear of the other bands, so no split-off energy is given.", "Spins at the valence edge: the band's two branches lie 1.8 meV apart. The edge lies 0.140 Å⁻¹ from Γ, where time reversal makes them meet, and 10 meV higher than the band there. That is more than the splitting, so the edge has been moved by something else, and no linear coefficient describes it.", "Spins at the conduction edge: the band's two branches lie within 1 meV of each other. Near Γ they have no splitting that is linear in k, or one with a coefficient under 0.05 eV Å."]}, "run_times": {"this_property": ["r²SCAN+SOC single point with band energies (28 atoms, 24 k-points, with a search for the band edges over many further k-points): 2.8 min on 16 vCPUs (Intel Xeon)."]}}